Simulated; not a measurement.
{"formula": "AgCrSnSe3", "space_group": "Cmcm", "property": "phonon spectrum", "method": {"name": "harmonic phonons by finite displacements in r²SCAN", "program": "Our DFT code for the forces and phonopy 4.13 for the interpolation, with our own scripts for the force constants and sums", "known_error": "In our tests of r²SCAN, 11 of 136 crystals with a measured structure had an imaginary mode, and in 7 crystals whose lowest mode was at 20i to 73i cm⁻¹, VASP's lay within 9 cm⁻¹ of it."}, "notes": ["The force constants are from frozen waves at 6 distinct wavevectors, on a superlattice that is at least 7 Å across.", "The LO–TO splitting is from Born charges and ε∞ found by perturbation theory in our DFT code with PBEsol+U, on the crystal as relaxed in PBEsol+U, with a U of 2.8 eV on Cr, so the longitudinal modes and the highest frequency are less sure than the rest.", "The dispersion's lines are in the reciprocal axes of the conventional cell, and run from Γ up to the wave that doubles the primitive cell. A point with * is interpolated, which is least sure for the lowest branches, and can make a real mode imaginary. At ζ = 0 the longitudinal modes have their shift for that direction. On a superlattice under 10 Å across, a low mode with * can be off by half or more, as one was in our test of HfVGe. Here the interpolation may well make the lowest modes too soft.", "Wavevectors q are in the reciprocal axes of the conventional cell. After ≡ comes the shortest equivalent one.", "The values leave out spin–orbit coupling.", "The remaining notes are on the crystal's structure and ground state.", "r²SCAN can choose the wrong magnetic order, or give one to a crystal that really has none."], "caution": "Some of these results are doubtful; see the notes after them.", "structure": {"cell": {"a": 3.771, "b": 14.63, "c": 10.288}, "sites": [["Ag", "4c", 0, 0.3225, 0.25], ["Cr", "4a", 0, 0, 0], ["Sn", "4c", 0, 0.6703, 0.25], ["Se", "4c", 0, 0.0372, 0.25], ["Se", "8f", 0, 0.3835, 0.0194]], "relaxed_in": "r²SCAN", "starting_structure": "a calculated one from the Open Quantum Materials Database"}, "values": {"has_imaginary_modes": null, "highest_frequency_cm-1": 276, "optical_frequencies_at_gamma_cm-1": [36, 38, 40, 50, 53, 60, 60, 69, 78, 91, 97, 102, 109, 127, 136, 136, 151, 152, 153, 156, 165, 167, 189, 191, 202, 205, 217, 222, 224, 239, 242, 270, 274], "frequencies_at_zone_boundary_cm-1": {"q = (1/2, 1/2, 0)": [13, 16, 42, 50, 65, 68, 68, 77, 90, 92, 96, 98, 99, 111, 127, 128, 129, 136, 136, 148, 159, 170, 174, 180, 183, 185, 188, 192, 199, 200, 213, 214, 235, 236, 255, 264], "q = (1/2, 1/2, 1/2)": [15, 15, 44, 44, 70, 70, 78, 78, 86, 86, 94, 94, 109, 109, 132, 132, 136, 136, 139, 139, 160, 160, 179, 179, 184, 184, 187, 187, 205, 205, 218, 218, 235, 235, 260, 260], "q = (1, 0, 1/2) ≡ (0, 1, 1/2)": [19, 19, 32, 32, 51, 51, 55, 55, 62, 62, 79, 79, 87, 87, 112, 112, 122, 122, 136, 136, 152, 152, 155, 155, 193, 193, 195, 195, 212, 212, 231, 231, 240, 240, 274, 274], "q = (1, 0, 0) ≡ (0, 1, 0)": [25, 32, 32, 37, 41, 44, 47, 60, 61, 62, 62, 63, 93, 94, 100, 108, 127, 135, 137, 150, 152, 153, 156, 165, 166, 194, 195, 198, 213, 219, 220, 223, 239, 242, 273, 276], "q = (0, 0, 1/2)": [28, 28, 29, 29, 44, 44, 48, 48, 68, 68, 75, 75, 96, 96, 107, 107, 130, 130, 136, 136, 153, 153, 155, 155, 192, 192, 199, 199, 210, 210, 233, 233, 240, 240, 272, 272]}, "dispersion_cm-1": {"(ζ, 0, 0)": {"ζ = 0": [0, 0, 0, 36, 38, 44, 50, 53, 60, 60, 70, 78, 91, 97, 102, 109, 127, 136, 136, 151, 152, 153, 159, 165, 167, 189, 191, 202, 205, 217, 222, 224, 241, 247, 270, 274], "ζ = 1/2*": [12, 16, 42, 50, 65, 68, 68, 77, 90, 92, 95, 98, 99, 111, 127, 128, 129, 136, 136, 148, 159, 169, 174, 180, 183, 185, 188, 192, 198, 201, 213, 214, 235, 236, 255, 264], "ζ = 1": [25, 32, 32, 37, 41, 44, 47, 60, 61, 62, 62, 63, 93, 94, 100, 108, 127, 135, 137, 150, 152, 153, 156, 165, 166, 194, 195, 198, 213, 219, 220, 223, 239, 242, 273, 276]}, "(0, ζ, 0)": {"ζ = 0": [0, 0, 0, 36, 38, 40, 50, 53, 60, 60, 69, 79, 91, 97, 104, 109, 127, 136, 136, 151, 152, 153, 156, 165, 168, 189, 191, 205, 206, 217, 222, 224, 239, 241, 272, 274], "ζ = 1/2*": [17, 20, 29, 35, 39, 42, 49, 51, 59, 61, 66, 77, 92, 93, 105, 107, 127, 135, 136, 150, 152, 153, 156, 165, 167, 191, 193, 200, 211, 217, 222, 224, 239, 242, 274, 274], "ζ = 1": [25, 32, 32, 37, 41, 44, 47, 60, 61, 62, 62, 63, 93, 94, 100, 108, 127, 135, 137, 150, 152, 153, 156, 165, 166, 194, 195, 198, 213, 219, 220, 223, 239, 242, 273, 276]}, "(0, 0, ζ)": {"ζ = 0": [0, 0, 0, 36, 40, 44, 50, 53, 60, 60, 69, 78, 97, 98, 102, 109, 127, 136, 136, 151, 152, 153, 156, 165, 167, 189, 194, 202, 205, 222, 223, 224, 239, 241, 270, 274], "ζ = 1/4*": [14, 16, 35, 36, 40, 41, 51, 52, 53, 65, 69, 82, 94, 100, 105, 109, 123, 136, 136, 146, 152, 153, 154, 155, 182, 192, 195, 201, 207, 215, 226, 232, 239, 241, 270, 274], "ζ = 1/2": [28, 28, 29, 29, 44, 44, 48, 48, 68, 68, 75, 75, 96, 96, 107, 107, 130, 130, 136, 136, 153, 153, 155, 155, 192, 192, 199, 199, 210, 210, 233, 233, 240, 240, 272, 272]}}, "density_of_states": {"bin_width_cm-1": 20, "percent_of_modes": [3, 3, 9, 10, 9, 8, 9, 10, 5, 12, 8, 4, 7, 3], "percent_imaginary": 1.6}, "mean_frequency_cm-1": null, "zero_point_energy_meV_per_atom": null, "vibrational_entropy_J_per_K_mol_atoms": null, "isochoric_heat_capacity_J_per_K_mol_atoms": null}, "ground_state": {"method": "r²SCAN", "program": "our DFT code", "energy_above_hull_meV_per_atom": 56, "magnetic_order": "antiferromagnetic"}, "notes_on_the_results": {"notes": ["It isn't settled whether any mode is imaginary. Although no mode is imaginary at the wavevectors that were calculated, the interpolation makes 1.6% of the modes between them imaginary, down to 24i cm⁻¹. Calculated directly at q = (1/3, 1, 0), where it gave 22i, the lowest mode is 6 cm⁻¹. The interpolation dips at q = (1/5, 1/5, 1/5) too, where there is no direct result.", "The optical frequencies at Γ are without the shift of the longitudinal modes, which takes none above the highest.", "The zone's boundary is listed only where a wave doubles the cell. The softest mode there has 86% of its kinetic energy on Ag and 12% on Sn, and moves the atoms mostly along a. Ag moves furthest.", "The sums over the modes don't count as values, since they need every mode to be real, which is in doubt. With every imaginary mode, which is 1.6% of all, taken as a real one of the same size, the sums over the zone give a mean frequency of 137 cm⁻¹, a zero-point energy of 25.5 meV per atom, and at 298 K an entropy of 40.9 and a heat capacity of 23.8 J/(K·mol of atoms).", "The forces are those of its calculated antiferromagnetic order at 0 K.", "The remaining notes are on the crystal's structure and ground state.", "Without a U, the gap in r²SCAN of a compound with moments on an open d shell can be several times too narrow."]}, "run_times": {"this_property": ["Our DFT code, r²SCAN single point, 68 runs (spin-polarised): from 45 s (24 atoms, 96 k-points) to 11 min (72 atoms, 36 k-points) on 16 vCPUs (AMD EPYC), summing to 4.7 h.", "Our DFT code, PBEsol+U single point, 12 runs (24 atoms, spin-polarised): from 16 s (12 k-points, light settings) to 53 s (20 k-points) on 4 vCPUs (AMD EPYC), summing to 7.0 min.", "Our DFT code, PBEsol+U single point, 2 runs (24 atoms, spin-polarised): 25 s (84 k-points) and 30 s (96 k-points) on 16 vCPUs (AMD EPYC).", "Our DFT code, PBEsol+U search for the lowest filling of the orbitals, 2 runs (24 atoms, 6 k-points, spin-polarised, light settings): 33 to 44 s each on 4 vCPUs (AMD EPYC).", "Our DFT code, PBEsol+U relaxation, 2 runs (24 atoms, spin-polarised): 29 s (40 k-points, 2 steps) and 44 s (32 k-points, 8 steps) on 16 vCPUs (AMD EPYC).", "Our DFT code, PBEsol+U single point with band energies, 3 runs (24 atoms, 84 k-points, spin-polarised): from 30 s (bands at 15 k-points) to 44 s (bands at 77 k-points) on 16 vCPUs (AMD EPYC), summing to 1.8 min.", "Our DFT code, PBEsol+U DFPT permittivity and Born charges with their ground state (24 atoms, 84 k-points, 264-point k-mesh for the density and further k-points of its own for the field's response, spin-polarised): 9.7 min on 32 vCPUs (Intel Xeon).", "phonopy, phonon spectrum and thermal properties from given force constants (12 atoms): 6 s on 4 vCPUs (Intel Xeon).", "phonopy, phonon density of states from given force constants (12 atoms): 2 s on 4 vCPUs (Intel Xeon).", "phonopy, phonon dispersion from given force constants (12 atoms): 2 s on 4 vCPUs (Intel Xeon).", "Together these used 83 vCPU-hours."]}}